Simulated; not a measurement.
{"formula": "Rb2PuBr6", "space_group": "P2_1/c", "property": "magnetic ground state among collinear orders", "method": {"name": "r²SCAN+U (U = 1 eV on Pu)", "program": "dft", "known_error": "Our tests don't give its error for the magnetic order of a compound of Np or Pu, and it can choose the wrong order, or give one to a crystal that really has none."}, "notes": ["The moments are spins alone, and a site's is that within a sphere whose radius is about 0.4 of its atom's shortest bond.", "A label such as Br1 counts that element's sites, in the structure's order.", "The values with spin–orbit coupling rest on a further run, with no atom moved and the spins started along c. All the others leave it out. A small change in an actinide's spin doesn't show that the coupling matters little.", "The moments on plutonium are the spins alone, without the orbital moment, which opposes the spin and is usually as large or larger. The real moments on plutonium, and their order, may be quite different, or they may vanish.", "With spin–orbit coupling a gap in r²SCAN+U is usually too narrow, so it needn't be nearer the real one than the gap without."], "caution": "Some of these results are doubtful; see the notes after them.", "values": {"magnetic_order": "antiferromagnetic", "kind_of_order_is_decided_in_this_method": false, "net_moment_μB_per_formula_unit": 0.0, "site_moments_μB": {"Pu": [4.03, -4.03], "Br1": [0.04, -0.04], "Br3": [0.04, -0.04], "Br2": [0.04, -0.04]}, "with_spin_orbit": {"sizes_of_spin_moments_μB": {"Pu": 3.83}}, "without_it_on_the_same_k_points": {"sizes_of_spin_moments_μB": {"Pu": 4.03}}, "list_of_orders": [{"order": "the ground state's order (spins opposed in all of the Pu–Pu pairs at 7.73 Å and all at 7.76 Å)", "energy_meV_per_magnetic_atom": -0.4}, {"order": "spins opposed in half of the Pu–Pu pairs at 7.73 Å and none at 7.76 Å", "energy_meV_per_magnetic_atom": -0.3}, {"order": "spins opposed in all of the Pu–Pu pairs at 7.73 Å and none at 7.76 Å", "energy_meV_per_magnetic_atom": 0.0}, {"order": "parallel spins", "energy_meV_per_magnetic_atom": 0}]}, "structure": {"cell": {"a": 7.761, "b": 7.907, "c": 13.296, "beta": 123.83}, "sites": [["Rb", "4e", 0.2693, 0.056, 0.7529], ["Pu", "2a", 0, 0, 0], ["Br", "4e", 0.1865, 0.0023, 0.2476], ["Br", "4e", 0.2334, 0.7168, 0.0301], ["Br", "4e", 0.3228, 0.1997, 0.0358]], "relaxed_in": "r²SCAN+U (U = 1 eV on Pu)", "starting_structure": "a guess, made by putting other elements into another crystal's structure, and relaxing or resizing it with learned potentials"}, "ground_state": {"method": "r²SCAN+U", "program": "dft", "energy_above_hull_meV_per_atom": 0}, "notes_on_the_results": {"notes": ["By their coarse meshes of k-points, the list's energies can be several meV off.", "The crystal's relaxation began in space group P4/mnc with 18 atoms in the primitive cell, and didn't keep that symmetry.", "The magnetic order is undecided, since the lowest states are too close to rank with confidence. One of them has a net moment of 4.0 μB per formula unit, and the values are for another. Spins are opposed in all of the Pu–Pu pairs at 7.73 Å and in all at 7.76 Å. The spins form alternating (1 0 −2) layers, 6.3 Å apart. In the usual tetragonal axes of the undistorted crystal, they are (101) layers. With its spins parallel, the net moment is 4.00 μB per formula unit, which counts the spin outside the spheres too. The spins lie 7.7 Å or more apart and hardly couple, so they would be paramagnetic at all but the lowest temperatures.", "This is the lowest state found from six collinear starts. The list's distances and energies, per Pu, are from rougher runs with fewer k-points, on the structure relaxed from parallel spins. With the full k-points, and relaxed only where that promised a gain, this state lies 0.4 meV per Pu below parallel spins. Relaxing this order promised next to no gain, so its structure is the one to which the parallel start relaxed. In the rougher runs, an opposed order at +0.7 meV per Pu has a gap in r²SCAN+U that is 0.16 eV wider than parallel spins'. The list leaves out further states, from +0.1 up.", "The electrons with a U may settle in several states, and this is the lowest that a search found in this cell. The orbitals with a U have less symmetry than the starting structure, and the atoms were free to follow. An order of f orbitals can distort a crystal far more here than it really does.", "The ground state's band edges weren't searched for again with spin–orbit coupling, so its gap with that may be too wide."]}}